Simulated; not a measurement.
{"formula": "SrYGa3O7", "space_group": "Cmm2", "property": "orbital make-up of the electronic states", "method": {"name": "r²SCAN, with Löwdin's projections of the states", "program": "our DFT code", "known_error": "In our tests on 61 crystals, our DFT code and VASP agreed within 0.05 eV on a centre and 1 point on a share nine times in ten, but another choice of orbitals often changes a share by 10 to 60% of itself, and typically moves a centre by 0.1 eV, or by 0.3 for an early metal's d and 0.7 for a metal's p."}, "notes": ["Our DFT code projects the states on free atoms' orbitals, made orthogonal by Löwdin's method, and our own script averages over energy, so counts and shares are approximate.", "A shell's centre is the mean energy of the middle 80% of its filled states, over all its element's atoms, and its marks are the means around their 10% and 90% points. Its count includes its share of the bonds, so a formally empty shell has one too.", "What a shell has below the lowest energy that is counted, as in the 2s bands of N, O and F, is left out, so its count can be short.", "Energies are from the valence-band top, and states are counted down to −12 eV, or −17 for Ga 4s. A shell may have gaps between its marks, so its centre is a mean and needn't be a level. Weight in a distant band can pull a mark far out, and the centre too.", "The shares of the highest filled and the lowest empty state are means over any states that are degenerate with them. Those within 0.3 eV can differ, since a flatter band nearby can outweigh that state.", "The empty d shell of Sr is projected on for the shares, and not for the counts.", "The d shells of Sr and Y are wide enough to take in part of the neighbours' states, so their weight in the filled states can be too high.", "The remaining notes are on the crystal's structure and ground state.", "The gap in r²SCAN is typically 20 to 30% too narrow, by our tests."], "caution": "Some of these results are doubtful; see the notes after them.", "values": {"filled_shells": {"Y 4d": {"electrons_per_atom": 1.1, "centre_eV": -2.16, "lower_mark_eV": -4.4, "upper_mark_eV": -0.8}, "Ga 4s": {"electrons_per_atom": 0.5, "centre_eV": -4.96, "lower_mark_eV": -8.4, "upper_mark_eV": -3.3}, "Ga 4p": {"electrons_per_atom": 0.8, "centre_eV": -2.86, "lower_mark_eV": -5.4, "upper_mark_eV": -1.4}, "O 2p": {"electrons_per_atom": 5.0, "centre_eV": -1.69, "lower_mark_eV": -4.2, "upper_mark_eV": -0.4}}, "shares_within_0.3_eV_of_the_valence_band_top_percent": {"O 2p": 94, "Sr 4d": 1, "Y 4d": 1, "Ga 4p": 1, "the rest": 3}, "shares_within_0.3_eV_of_the_conduction_band_bottom_percent": {"Ga 4s": 18, "O 2p": 13, "Sr 4d": 2, "Ga 4p": 2, "Y 4d": 1, "the rest": 64}, "shares_of_the_highest_filled_state_percent": {"O 2p": 95, "Ga 4p": 1, "the rest": 3}, "shares_of_the_lowest_empty_state_percent": {"Ga 4s": 18, "O 2p": 10, "Sr 4d": 2, "Y 4d": 1, "the rest": 69}}, "structure": {"cell": {"a": 11.073, "b": 11.364, "c": 5.239}, "sites": [["Sr", "4e", 0, 0.1617, 0], ["Y", "4d", 0.341, 0, 0.0263], ["Ga", "4c", 0.25, 0.25, 0.4991], ["Ga", "4d", 0.1512, 0, 0.4743], ["Ga", "4e", 0, 0.3602, 0.5438], ["O", "2a", 0, 0, 0.3374], ["O", "2b", 0, 0.5, 0.7273], ["O", "4d", 0.1614, 0, 0.8153], ["O", "4e", 0, 0.3762, 0.2001], ["O", "8f", 0.1265, 0.2899, 0.7108], ["O", "8f", 0.2239, 0.1216, 0.2901]], "relaxed_in": "r²SCAN", "starting_structure": "a calculated one from the Materials Project"}, "ground_state": {"method": "r²SCAN", "program": "our DFT code", "energy_above_hull_meV_per_atom": 30, "magnetic_order": "none"}, "notes_on_the_results": {"notes": ["The rest of the states lies in shells that aren't named, such as most elements' outer s, or in no orbital, as between the atoms. At the conduction-band bottom it is so large that the named shells are a poor description. Most metals' empty p shells aren't projected on, so their neighbours' counts and shares take in part of that weight."]}, "run_times": {"this_property": ["Our DFT code, r²SCAN single point with density of states, 2 runs (24 atoms, 80 k-points, 539-point k-mesh for the density of states): 65 to 66 s each on 16 vCPUs (AMD EPYC).", "Of these, the runs added for the analysis of the shells (methods run: r²SCAN) used 17 vCPU-minutes.", "Of these, the runs added for the analysis of the band edges (methods run: r²SCAN) used 18 vCPU-minutes.", "A calculation may also rest on runs that weren't added for it."]}}